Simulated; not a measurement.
{"material": "amorphous Ta₂O₅", "defect": "Cu in place of Ta", "method": "These results are calculated by density functional theory, in the hybrid HSE06 unless a key names another functional. The film is modelled by 6 periodic cells, with no surface, which were chosen from 8 for a low energy and a wide gap. First the learned potential PET-MAD-S 1.6 quenched them from the melt at about 70 K/ps, with springs to keep hot anions from pairing. r²SCAN then aged each by keeping whichever of over 100 local disturbances lowered it, and r²SCAN+rVV10 relaxed it to zero stress. Plain r²SCAN then relaxed its atoms once more. Each site is a random Ta atom of a cell. The film only relaxes about the defect, and isn't melted or annealed with it, so an impurity that was there during growth may be bonded otherwise. Our plane-wave PAW DFT code relaxed each charge at fixed volume and spin, first in r²SCAN (500 eV) from distorted starts and from the neighbouring charges' structures, and then in HSE06 (450 eV) from the best of those, at Γ. Spin–orbit coupling and zero-point motion are left out. Charged cells have Kumagai and Oba's correction, and vertical levels that of Gake et al., both in our own code, with the film's dielectric constants from perturbation theory in r²SCAN, at Γ in one to three of its cells. A carrier that is trapped away from the defect gets a point charge of its own, even in a neutral cell. Where such a neutral has one pair and no spin, the defect's point charge is shifted by the dipole of the ions' moves. With a distant carrier the correction is rough, and can be off by more than the error stated below.", "known_error": "In our tests, mostly on vacancies, H and main-group guests in oxides and nitrides, a site's thermodynamic level in HSE06 moved by 0.05 eV in VASP at the same structures (root mean square), by 0.2 in a cell four times as large, and by 0.2 with 60% more starts, which moved a mean of six sites by 0.1. Most hardly moved, and a few by 1 eV or more. Those starts moved HSE06's vertical levels by 0.4 eV, and formation energies in both HSE06 and r²SCAN by 0.2, apart from two sites in Si₃N₄. Where we compared them, HSE06's gaps of such cells lay from about 1.5 eV under measured ones (SiO₂ and AlN) to about 1 over (Nb₂O₅), so whether a level near an edge is in a real film's gap isn't settled.", "check_against_measurements": "In HSE06, eleven vertical levels in amorphous oxides were 0.9 eV from measured absorption, photoemission and detrapping energies (root mean square), which misses our bar of 0.6, though an absorption also has the attraction that these leave out. The error in a change was 1.2 eV, against 2.1 for predicting none. HSE06's thermodynamic levels in two silicate glasses failed against redox potentials in melts: under 80% of pairs were in order, and changes were worse than predicting none. A melt compensates each charge and these cells don't, and the errors follow the defect's charge, by about 1 eV for each unit.", "definitions": "A level is the Fermi level at which two relaxed charges are equal in energy, whatever barrier lies between them. A vertical level keeps the atoms of its first charge, and has no attraction between electron and hole. Each method's edges are its own highest filled and lowest empty levels of the same cell with nothing added. They can be tail states, and they and the film's own traps can lie on the miscoordinated atoms that a fast quench leaves. U is the level at which a charge gains an electron less that at which it loses one. It is given only at sites where every carrier is on or beside the defect, and the spin on the Cu changes in both steps with no bond between anions made or broken, so its mean needn't be the difference of the mean levels. A carrier counts as spread if under about half of it lies in a sphere of 15 atoms' volume. So small a cell can't hold a shallow, hydrogen-like state. A state with no unpaired electron is spin-restricted. Some vertical levels' final states were also tried with two unpaired electrons, of parallel or opposed spins, and the lowest that is on or beside the defect counts. Each method has its own state of each charge, which is the lowest that it found before any correction, except that one with a spread carrier has to be 0.7 eV lower to count, and one with a carrier trapped elsewhere 0.5 eV. Charges that weren't tried can be lower, as the film itself can trap further carriers. A bond is any contact within 0.45 Å of the covalent radii's sum that no third atom bridges at over 80°. But two cations, or two anions, that have two N or O neighbours in common count as bonded only if they share a filled orbital near the gap. Formation energies have the Fermi level at the method's own valence edge, and exchange atoms with fcc Cu and bcc Ta. They leave out what the glass itself gained, where undoing the defect shows a gain. If the Cu held all the change, its formal valence would be the charge plus 5. An atom's spin or share is that in its Voronoi cell. Where a state lists contacts between the film's cations, two that have an N or O neighbour in common appear only if they share a filled orbital near the gap. A real bond can be missing from that list.", "charges_tried": ["0", "−1", "−2", "−3", "−4"], "site": "2 of 6", "place_angstrom": [0.24, 5.82, 4.24], "bonds_of_the_Ta_that_was_there_in_r2scan": "O at 1.81, O at 1.96, O at 2.01, O at 2.03, O at 2.06, O at 2.14 Å", "the_host_cells_atoms_by_number_of_bonds_in_r2scan": {"O": {"2": 39, "3": 36}, "Ta": {"5": 3, "6": 19, "7": 7, "8": 1}}, "structure_before_relaxing_made_from_the_r2scan_host": {"lattice_angstrom": [[10.972, 0.326, 0.178], [0.326, 10.692, 0.306], [0.178, 0.302, 11.403]], "positions_angstrom": {"O1": [9.12, 1.11, 5.41], "O2": [6.64, 9.66, 9.04], "O3": [6.94, 6.23, 7.43], "O4": [2.41, 11.3, 6.2], "O5": [-0.69, 6.85, 5.86], "O6": [0.71, 10.57, 8.87], "O7": [4.7, 2.61, 10.35], "O8": [5.0, 7.22, 8.99], "O9": [5.05, 10.96, 4.93], "O10": [4.13, 5.21, 5.41], "O11": [1.78, 2.2, 9.85], "O12": [7.24, 2.14, 0.61], "O13": [6.12, 8.64, 3.87], "O14": [2.3, 6.56, 7.61], "O15": [3.1, 6.68, 10.69], "O16": [1.21, -0.17, 0.06], "O17": [9.2, 5.9, 4.28], "O18": [11.85, 8.94, 10.78], "O19": [10.72, 2.73, 11.84], "O20": [6.11, 3.66, 3.48], "O21": [3.36, 7.73, 4.37], "O22": [10.75, 1.38, 3.61], "O23": [0.74, 7.41, 3.54], "O24": [1.09, 4.45, 0.43], "O25": [10.9, 8.22, 8.24], "O26": [6.83, 5.93, 4.72], "O27": [7.34, 10.65, 6.46], "O28": [9.76, 2.86, 9.66], "O29": [2.49, 4.42, 9.53], "O30": [5.36, 8.13, 11.57], "O31": [5.08, 6.54, 2.51], "O32": [4.83, 9.87, 7.11], "O33": [9.37, 0.71, 1.64], "O34": [8.5, 4.32, 6.14], "O35": [7.92, 8.31, 6.05], "O36": [9.06, 9.84, 4.25], "O37": [0.17, 4.16, 8.31], "O38": [1.68, 2.04, 1.8], "O39": [10.62, 2.53, 6.91], "O40": [9.73, 5.13, 11.0], "O41": [7.64, 4.14, 8.94], "O42": [5.32, 7.67, 6.09], "O43": [-1.21, 10.54, 10.7], "O44": [2.3, 7.06, 1.43], "O45": [9.37, 5.84, 7.84], "O46": [1.03, 5.11, 5.94], "O47": [9.27, 8.24, 10.52], "O48": [0.05, 4.51, 2.79], "O49": [8.17, 2.11, 7.61], "O50": [3.13, 0.96, 8.37], "O51": [4.05, 9.06, 2.14], "O52": [7.53, 6.54, 10.31], "O53": [1.52, 9.93, 2.88], "O54": [2.13, 5.14, 3.78], "O55": [3.35, 3.11, 3.4], "O56": [2.87, 3.1, 7.06], "O57": [10.34, 6.9, 1.13], "O58": [4.72, 1.64, 1.7], "O59": [1.23, 2.74, 4.7], "O60": [5.44, 5.37, 10.97], "O61": [3.26, 9.29, 9.56], "O62": [6.61, 10.23, 1.36], "O63": [3.38, 4.55, 1.39], "O64": [5.05, 10.72, 10.9], "O65": [4.38, 2.5, 5.35], "O66": [4.72, 4.62, 8.47], "O67": [7.19, 1.25, 9.94], "O68": [7.52, 7.62, 1.45], "O69": [7.94, 5.13, 1.75], "O70": [11.21, 10.17, 6.13], "O71": [0.66, 6.06, 9.71], "O72": [6.82, 1.14, 3.43], "O73": [8.72, 3.01, 3.49], "O74": [9.09, 10.19, 8.16], "O75": [5.35, 1.66, 7.69], "Ta76": [2.46, 8.34, 2.86], "Ta77": [4.45, 6.31, 12.17], "Ta78": [7.82, 4.61, 3.48], "Ta79": [5.12, 9.08, 9.89], "Ta80": [0.33, 6.09, 7.58], "Ta81": [2.77, 3.79, 5.21], "Ta82": [5.98, 8.61, 1.94], "Ta83": [0.95, 6.64, -0.04], "Ta84": [8.39, 6.34, 6.15], "Ta85": [1.78, 3.88, 2.24], "Ta86": [0.42, 0.71, 1.55], "Ta87": [5.6, 1.16, 0.05], "Ta88": [11.29, 4.23, 10.46], "Ta89": [8.83, 1.56, -0.27], "Ta90": [9.37, 9.85, 6.15], "Ta91": [8.78, 6.74, 11.74], "Ta92": [8.68, 1.03, 3.46], "Ta93": [0.26, 1.14, 5.36], "Ta94": [10.26, 9.46, 9.58], "Ta95": [5.11, 2.06, 3.51], "Ta96": [3.45, 2.87, 8.94], "Ta97": [7.32, 11.47, 8.37], "Ta98": [3.45, 6.04, 8.92], "Ta99": [6.5, 5.53, 9.11], "Ta100": [6.09, 9.38, 5.7], "Ta101": [3.84, 0.93, 6.44], "Ta102": [4.97, 6.63, 4.59], "Ta103": [2.15, 10.82, 9.91], "Ta104": [9.28, 3.69, 7.79], "Cu105": [0.24, 5.82, 4.24]}}, "gap_in_hse06_ev": 4.84, "gap_in_r2scan_ev": 3.73, "levels": [{"charges": "0/−1", "above_valence_edge_in_hse06_ev": 2.43, "below_conduction_edge_in_hse06_ev": 2.42, "above_valence_edge_in_r2scan_ev": 1.43, "notes_on_hse06": ["Here a carrier lies mainly on the film's atoms beyond the defect's first neighbours at charge 0, in a trap that the film has anyway or that the defect made."]}, {"charges": "−1/−2", "above_valence_edge_in_hse06_ev": 1.8, "below_conduction_edge_in_hse06_ev": 3.05, "above_valence_edge_in_r2scan_ev": 0.7, "notes_on_hse06": ["Here neither charge is the lowest anywhere in the gap."]}, {"charges": "−2/−3", "above_valence_edge_in_hse06_ev": 1.79, "below_conduction_edge_in_hse06_ev": 3.06, "above_valence_edge_in_r2scan_ev": 1.5}, {"charges": "−3/−4", "above_valence_edge_in_hse06_ev": 3.59, "below_conduction_edge_in_hse06_ev": 1.26, "above_valence_edge_in_r2scan_ev": 2.74}, {"charges": "0/−2", "above_valence_edge_in_hse06_ev": 2.11, "below_conduction_edge_in_hse06_ev": 2.73, "above_valence_edge_in_r2scan_ev": 1.06, "notes_on_hse06": ["Here a carrier lies mainly on the film's atoms beyond the defect's first neighbours at charge 0, in a trap that the film has anyway or that the defect made."]}, {"charges": "−1/−3", "above_valence_edge_in_hse06_ev": 1.79, "below_conduction_edge_in_hse06_ev": 3.05, "above_valence_edge_in_r2scan_ev": 1.1}, {"charges": "0/−3", "above_valence_edge_in_hse06_ev": 2.0, "below_conduction_edge_in_hse06_ev": 2.84, "above_valence_edge_in_r2scan_ev": 1.21, "notes_on_hse06": ["Here a carrier lies mainly on the film's atoms beyond the defect's first neighbours at charge 0, in a trap that the film has anyway or that the defect made."]}], "vertical_levels": [{"from_charge": "−1", "to_charge": "0", "above_valence_edge_in_hse06_ev": 0.5, "below_conduction_edge_in_hse06_ev": 4.34}, {"from_charge": "−1", "to_charge": "−2", "above_valence_edge_in_hse06_ev": 4.82, "below_conduction_edge_in_hse06_ev": 0.03}, {"from_charge": "−2", "to_charge": "−1", "above_valence_edge_in_hse06_ev": 0.16, "below_conduction_edge_in_hse06_ev": 4.68}, {"from_charge": "−2", "to_charge": "−3", "above_valence_edge_in_hse06_ev": 3.25, "below_conduction_edge_in_hse06_ev": 1.59}, {"from_charge": "−3", "to_charge": "−2", "above_valence_edge_in_hse06_ev": 0.32, "below_conduction_edge_in_hse06_ev": 4.52}, {"from_charge": "−3", "to_charge": "−4", "above_valence_edge_in_hse06_ev": 4.98, "below_conduction_edge_in_hse06_ev": -0.14, "notes_on_hse06": ["Here it lies within the conduction band."]}, {"from_charge": "−4", "to_charge": "−3", "above_valence_edge_in_hse06_ev": 2.49, "below_conduction_edge_in_hse06_ev": 2.35}], "u_by_charge_in_hse06_ev": {"−3": 1.8}, "states_in_hse06": [{"charge": "0", "unpaired_electrons": 2, "carriers": "some trapped elsewhere in the film", "lowest_of_the_charges_tried_at_fermi_levels": "below 2.00 eV", "formation_energy_in_r2scan_ev": 10.75, "correction_included_in_hse06_ev": 0.01, "bonds_of_the_added_Cu": "O at 1.88, O at 1.89, O at 1.89, O at 2.38 Å", "new_bonds_between_anions": ["O17–O23 at 1.30 Å"], "atoms_with_most_spin": [{"atom": "Cu105", "spin": 0.71}, {"atom": "O17", "spin": 0.55, "from_the_added_atom_angstrom": 3.2, "bonds": "O at 1.30, Ta at 2.19 Å"}, {"atom": "O23", "spin": 0.43, "from_the_added_atom_angstrom": 2.4, "bonds": "O at 1.30, Ta at 2.17, Cu at 2.38 Å"}, {"atom": "O48", "spin": 0.14, "from_the_added_atom_angstrom": 1.9, "bonds": "Ta at 1.84, Cu at 1.89 Å"}], "other_minima": [{"uncorrected_energy_over_this_in_hse06_ev": 1.25, "unpaired_electrons": 0, "carriers": "on or beside the defect"}, {"uncorrected_energy_over_this_in_hse06_ev": 1.75, "unpaired_electrons": 2, "carriers": "on or beside the defect"}], "unpaired_electrons_tried_in_either_method": [0, 2, 4], "starts": {"HSE06": 5, "r²SCAN": 31}, "largest_force_ev_per_angstrom": 0.016, "relaxed_positions_of_atoms_that_moved_over_0.15_angstrom": {"O3": [7.21, 6.3, 7.55], "O4": [2.36, 11.16, 6.18], "O5": [-0.85, 6.39, 6.3], "O14": [2.41, 6.82, 7.72], "O17": [11.25, 8.57, 2.83], "O20": [5.99, 3.75, 3.36], "O23": [0.7, 7.62, 3.71], "O29": [2.44, 4.39, 9.24], "O34": [9.08, 5.87, 4.19], "O36": [8.94, 9.95, 4.22], "O37": [-0.3, 4.43, 8.31], "O38": [1.77, 2.04, 1.66], "O39": [10.64, 2.35, 7.02], "O45": [8.7, 4.51, 6.45], "O46": [1.45, 4.98, 6.32], "O48": [-0.05, 4.06, 2.57], "O49": [8.03, 2.01, 7.52], "O53": [1.84, 10.25, 3.04], "O54": [1.85, 5.05, 3.81], "O56": [2.91, 2.87, 7.05], "O59": [1.21, 2.64, 4.84], "O69": [7.85, 5.16, 1.6], "O73": [8.59, 3.09, 3.52], "Ta76": [2.45, 8.52, 2.78], "Ta78": [7.72, 4.68, 3.34], "Ta80": [0.56, 6.06, 7.6], "Ta84": [8.3, 6.39, 6.0], "Ta90": [9.24, 9.96, 6.13], "Ta97": [7.17, 11.4, 8.45], "Ta104": [9.23, 3.38, 7.83], "Cu105": [-0.02, 5.36, 3.92]}}, {"charge": "−1", "unpaired_electrons": 1, "carriers": "on or beside the defect", "formation_energy_in_r2scan_ev": 12.18, "correction_included_in_hse06_ev": 0.22, "bonds_of_the_added_Cu": "O at 1.89, O at 1.95, O at 1.96, O at 2.06 Å", "new_bonds_between_anions": ["O17–O23 at 1.45 Å"], "atoms_with_most_spin": [{"atom": "Cu105", "spin": 0.71}, {"atom": "O48", "spin": 0.11, "from_the_added_atom_angstrom": 1.9, "bonds": "Ta at 1.84, Cu at 1.89 Å"}], "other_minima": [{"uncorrected_energy_over_this_in_hse06_ev": 0.47, "unpaired_electrons": 1}, {"uncorrected_energy_over_this_in_hse06_ev": 0.58, "unpaired_electrons": 1}, {"uncorrected_energy_over_this_in_hse06_ev": 0.73, "unpaired_electrons": 3}, {"uncorrected_energy_over_this_in_hse06_ev": 1.05, "unpaired_electrons": 3}], "unpaired_electrons_tried_in_either_method": [1, 3], "starts": {"HSE06": 7, "r²SCAN": 30}, "largest_force_ev_per_angstrom": 0.045, "relaxed_positions_of_atoms_that_moved_over_0.15_angstrom": {"O3": [7.19, 6.28, 7.47], "O5": [-0.86, 6.42, 6.4], "O14": [2.41, 6.86, 7.79], "O17": [11.51, 8.53, 2.16], "O20": [6.0, 3.74, 3.37], "O21": [3.29, 7.7, 4.24], "O23": [0.65, 7.58, 3.29], "O29": [2.42, 4.43, 9.23], "O34": [9.1, 5.93, 4.13], "O36": [8.96, 9.96, 4.23], "O37": [-0.28, 4.43, 8.33], "O39": [10.67, 2.34, 7.04], "O44": [2.54, 6.96, 1.43], "O45": [8.75, 4.5, 6.43], "O46": [1.48, 5.03, 6.35], "O48": [-0.01, 3.98, 2.62], "O49": [8.08, 2.0, 7.53], "O53": [1.84, 10.22, 3.07], "O54": [1.9, 5.07, 3.75], "O56": [2.92, 2.9, 7.05], "O57": [10.31, 6.65, 1.11], "O59": [1.23, 2.66, 4.87], "O69": [7.79, 5.13, 1.59], "O73": [8.59, 3.1, 3.55], "Ta76": [2.42, 8.49, 2.76], "Ta78": [7.73, 4.7, 3.34], "Ta80": [0.57, 6.09, 7.69], "Ta81": [2.63, 3.9, 5.27], "Ta83": [1.0, 6.7, 0.14], "Ta84": [8.36, 6.39, 5.97], "Ta90": [9.26, 9.95, 6.14], "Ta97": [7.2, 11.4, 8.45], "Ta104": [9.26, 3.39, 7.83], "Cu105": [0.04, 5.63, 3.55]}}, {"charge": "−2", "unpaired_electrons": 0, "carriers": "on or beside the defect", "formation_energy_in_r2scan_ev": 12.87, "correction_included_in_hse06_ev": 0.46, "bonds_of_the_added_Cu": "O at 1.78, O at 1.80, O at 1.81, O at 1.88 Å", "other_minima": [{"uncorrected_energy_over_this_in_hse06_ev": 0.23, "unpaired_electrons": 2}, {"uncorrected_energy_over_this_in_hse06_ev": 1.73, "unpaired_electrons": 0}, {"uncorrected_energy_over_this_in_hse06_ev": 2.84, "unpaired_electrons": 2, "carriers": "some trapped elsewhere in the film"}], "unpaired_electrons_tried_in_either_method": [0, 2], "starts": {"HSE06": 4, "r²SCAN": 24}, "largest_force_ev_per_angstrom": 0.04, "relaxed_positions_of_atoms_that_moved_over_0.15_angstrom": {"O3": [7.51, 6.65, 7.6], "O4": [2.39, 11.21, 6.06], "O5": [-1.03, 7.65, 5.79], "O6": [0.71, 10.41, 8.88], "O8": [5.22, 7.39, 9.01], "O10": [4.16, 5.19, 5.18], "O11": [1.96, 2.06, 9.96], "O13": [5.95, 8.67, 3.89], "O14": [2.49, 6.73, 7.85], "O16": [1.14, -0.31, 0.04], "O17": [9.38, 5.99, 4.23], "O18": [11.85, 8.76, 10.76], "O20": [6.17, 3.74, 3.61], "O23": [0.71, 7.33, 3.7], "O24": [1.11, 4.28, 0.42], "O25": [10.96, 7.94, 8.31], "O26": [6.93, 6.13, 4.72], "O29": [2.8, 4.39, 9.19], "O34": [8.38, 4.37, 5.95], "O35": [7.67, 8.47, 5.91], "O37": [0.02, 4.05, 8.45], "O38": [1.77, 1.85, 1.77], "O40": [9.59, 5.1, 11.19], "O41": [7.96, 4.41, 8.86], "O43": [-1.21, 10.39, 10.63], "O45": [9.89, 5.77, 7.15], "O46": [1.52, 5.01, 6.29], "O48": [0.04, 4.02, 2.79], "O50": [3.03, 0.8, 8.27], "O51": [3.9, 9.01, 2.14], "O52": [7.48, 6.53, 10.61], "O53": [1.42, 9.82, 2.88], "O54": [1.96, 5.1, 3.63], "O56": [2.93, 2.88, 7.06], "O58": [4.77, 1.8, 1.71], "O60": [5.31, 5.45, 10.77], "O62": [6.44, 10.28, 1.37], "O66": [5.18, 4.95, 8.21], "O68": [7.48, 7.79, 1.53], "O69": [7.98, 5.27, 1.99], "O71": [0.71, 5.82, 9.82], "O75": [5.26, 1.69, 7.84], "Ta76": [2.21, 8.15, 3.01], "Ta78": [7.95, 4.62, 3.7], "Ta80": [0.66, 5.85, 7.8], "Ta82": [5.73, 8.69, 1.98], "Ta84": [8.57, 6.67, 5.95], "Ta85": [1.84, 3.7, 2.2], "Ta88": [10.98, 4.17, 10.61], "Ta89": [8.8, 1.38, -0.31], "Ta91": [8.7, 6.89, 11.99], "Ta94": [10.28, 9.29, 9.49], "Ta96": [3.48, 2.64, 8.98], "Ta98": [3.77, 6.05, 8.94], "Ta99": [6.75, 5.78, 9.04], "Ta104": [9.25, 3.74, 7.54], "Cu105": [0.23, 5.58, 3.63]}}, {"charge": "−3", "unpaired_electrons": 1, "carriers": "on or beside the defect", "lowest_of_the_charges_tried_at_fermi_levels": "above 2.00 eV and below 3.59 eV", "formation_energy_in_r2scan_ev": 14.37, "correction_included_in_hse06_ev": 0.79, "bonds_of_the_added_Cu": "O at 1.87, O at 1.95, O at 1.98, O at 2.09, O at 2.40 Å", "atoms_with_most_spin": [{"atom": "Cu105", "spin": 0.75}], "unpaired_electrons_tried_in_either_method": [1], "starts": {"HSE06": 2, "r²SCAN": 21}, "largest_force_ev_per_angstrom": 0.041, "relaxed_positions_of_atoms_that_moved_over_0.15_angstrom": {"O1": [9.12, 0.94, 5.48], "O4": [2.38, 11.12, 6.34], "O5": [-0.79, 7.12, 5.92], "O10": [4.0, 5.2, 5.09], "O15": [3.05, 6.82, 10.64], "O16": [1.01, -0.03, 0.01], "O22": [10.78, 1.13, 3.77], "O23": [0.74, 7.75, 3.43], "O33": [9.42, 0.88, 1.69], "O35": [7.82, 8.22, 5.97], "O38": [2.19, 1.96, 1.29], "O48": [0.23, 2.87, 2.42], "O53": [1.85, 10.25, 2.79], "O54": [1.65, 4.91, 3.62], "O56": [2.85, 3.35, 7.1], "O58": [4.86, 1.71, 1.72], "O59": [1.29, 2.5, 4.92], "O60": [5.29, 5.52, 10.79], "O61": [3.2, 9.43, 9.65], "O65": [4.17, 2.43, 5.34], "O70": [11.21, 10.01, 6.23], "O73": [8.72, 2.93, 3.64], "O75": [5.4, 1.56, 7.57], "Ta76": [2.32, 8.46, 2.86], "Ta81": [2.53, 3.83, 5.18], "Ta85": [1.88, 3.7, 2.09], "Ta86": [0.56, 1.07, 1.68], "Ta90": [9.37, 9.62, 6.14], "Ta93": [0.21, 0.94, 5.48], "Ta103": [2.09, 10.97, 9.97], "Cu105": [0.48, 6.24, 4.51]}}, {"charge": "−4", "unpaired_electrons": 0, "carriers": "on or beside the defect", "lowest_of_the_charges_tried_at_fermi_levels": "above 3.59 eV", "formation_energy_in_r2scan_ev": 17.12, "correction_included_in_hse06_ev": 1.41, "bonds_of_the_added_Cu": "O at 1.84, O at 1.90 Å", "other_minima": [{"uncorrected_energy_over_this_in_hse06_ev": 0.21, "unpaired_electrons": 0}], "unpaired_electrons_tried_in_either_method": [0, 2], "starts": {"HSE06": 2, "r²SCAN": 17}, "largest_force_ev_per_angstrom": 0.026, "relaxed_positions_of_atoms_that_moved_over_0.15_angstrom": {"O3": [7.21, 6.43, 7.55], "O4": [2.35, 11.09, 6.37], "O5": [-1.11, 7.5, 5.8], "O6": [0.69, 10.46, 9.0], "O8": [5.09, 7.35, 8.92], "O10": [4.02, 5.21, 5.05], "O13": [5.96, 8.71, 3.85], "O14": [2.42, 6.71, 7.79], "O16": [1.08, -0.24, 0.14], "O18": [11.77, 8.76, 10.83], "O19": [10.81, 2.6, 11.68], "O20": [6.14, 3.64, 3.65], "O21": [3.26, 7.75, 4.13], "O22": [10.77, 1.02, 3.73], "O23": [0.64, 8.19, 2.9], "O25": [10.93, 8.02, 8.32], "O29": [2.63, 4.43, 9.39], "O30": [5.51, 8.13, 11.46], "O34": [8.33, 4.35, 6.03], "O35": [7.58, 8.35, 5.99], "O37": [0.07, 4.06, 8.41], "O38": [2.22, 1.92, 1.2], "O40": [9.69, 5.02, 11.14], "O41": [7.77, 4.23, 8.87], "O42": [5.07, 7.68, 6.02], "O43": [-1.26, 10.37, 10.72], "O45": [9.7, 5.78, 7.36], "O46": [1.37, 5.0, 6.27], "O48": [0.3, 2.78, 2.41], "O51": [4.13, 9.09, 1.86], "O52": [7.5, 6.36, 10.53], "O53": [2.17, 10.46, 2.99], "O54": [1.7, 4.77, 3.61], "O55": [3.35, 2.97, 3.3], "O56": [2.92, 2.92, 7.12], "O57": [10.35, 6.74, 1.22], "O58": [4.9, 1.68, 1.72], "O59": [1.33, 2.44, 4.9], "O60": [5.2, 5.51, 10.67], "O61": [3.23, 9.32, 9.8], "O63": [3.57, 4.56, 1.33], "O66": [4.92, 4.69, 8.3], "O69": [7.99, 5.12, 1.96], "O70": [11.13, 10.07, 6.29], "O71": [0.66, 5.91, 9.79], "Ta76": [2.39, 8.62, 2.75], "Ta78": [7.89, 4.55, 3.72], "Ta80": [0.57, 5.92, 7.79], "Ta81": [2.49, 3.87, 5.14], "Ta84": [8.43, 6.52, 6.0], "Ta85": [1.95, 3.62, 2.07], "Ta86": [0.64, 0.99, 1.72], "Ta88": [11.17, 4.15, 10.52], "Ta90": [9.24, 9.68, 6.14], "Ta91": [8.74, 6.7, 11.91], "Ta93": [0.19, 0.92, 5.44], "Ta98": [3.66, 6.04, 8.94], "Ta100": [5.91, 9.39, 5.75], "Ta102": [4.9, 6.67, 4.45], "Ta103": [2.11, 10.85, 10.05], "Ta104": [9.25, 3.69, 7.63], "Cu105": [-0.55, 6.88, 3.43]}}]}